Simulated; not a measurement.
{"formula": "Cu2Ga2SeS3", "space_group": "C2", "property": "point defect", "of": {"defect": "N on S's site", "site": ["S", "2b", 0, 0.2353, 0.5]}, "method": {"name": "r²SCAN supercell at one k-point, searched from several starting structures in PBEsol, corrected for its size, and set against HSE06's band edges", "program": "VASP 6.6.1, with our DFT code for the band edges and the permittivity, and pydefect 0.10.1 for the correction", "known_error": "Twenty-four acceptors' levels were 0.26 eV from measured ones on average, and mostly too deep, and localised holes were up to 0.8 eV too deep; formation energies were 0.5 eV off for Schottky and Frenkel pairs, nearly all in halides, and a like calculation of neutral oxygen vacancies was 0.8 eV off."}, "notes": ["Charges from +1 to −1 were calculated, in a supercell of 48 atoms whose images lie 10.0 Å apart. There, at one mean-value k-point, away from Γ, VASP relaxed eleven defect structures with PBEsol, and then, with r²SCAN, the best at each charge that the defect held. A relaxation stops, often at its first step in the second functional, once it is predicted to gain under 4 meV more in the first or 8 meV in the second, and that gain is counted. One that runs out of steps may have up to 50 meV left. The size correction (after Kumagai and Oba) uses a static permittivity of 9.9 to 10.7 by axis. Of two sites it is on the one that is lowest at a charge of −1, by 0.06 eV in PBEsol. Its other charges were started only there, and on another site its levels may differ.", "N₂ is taken as no richer than at 1000 K and 1 bar, and all else is at 0 K.", "Only the nearest neighbours are listed, so longer bonds may be left out.", "The remaining notes are on the crystal's structure and ground state.", "r²SCAN puts Cu's and Ag's filled d levels too high, so such a compound's gap is typically 0.6 to 1.1 eV too narrow, and can close."], "structure": {"cell": {"a": 11.926, "b": 5.38, "c": 5.397, "beta": 116.67}, "sites": [["Cu", "4c", 0.1324, 0, 0.8679], ["Ga", "4c", 0.1267, 0.4804, 0.3825], ["Se", "2a", 0, 0.7444, 0], ["S", "2b", 0, 0.2353, 0.5], ["S", "4c", 0.2498, 0.2355, 0.2522]], "relaxed_in": "r²SCAN", "starting_structure": "a calculated one from the Open Quantum Materials Database"}, "values": {"host_band_gap_eV": 1.93, "stable_charges": [0, -1], "further_charges_may_be_stable": true, "transition_levels": [{"charges": "0/-1", "above_valence_band_eV": 0.38, "below_conduction_band_eV": 1.55, "kind": "hole localised at the defect"}], "formation_energy_with_fermi_level_at_valence_band_top_eV": {"0": 2.23, "-1": 2.61}, "formation_energy_with_fermi_level_in_mid_gap_eV": 1.64, "growth_for_these_energies": {"favours_the_defect": "most", "chemical_potentials_from_elements_at_0_K_eV": {"N": -1.03, "S": -1.19}, "in_equilibrium_with": ["elemental Cu", "N₂ gas at 1000 K and 1 bar", "solid CuGaS₂ from the Materials Project", "solid CuGaSe₂ from the Materials Project", "solid GaSe from the Materials Project"]}, "unpaired_electrons": {"0": 1, "-1": 0}, "capture_of_a_carrier": {"charge_before": 0, "captures": "electron", "zero_phonon_line_eV": 1.55, "relaxation_energy_eV": 0.16, "mean_phonon_energy_meV": 30, "huang_rhys_factor": 5.2, "classical_barrier_to_nonradiative_capture_eV": 3.08, "emission_peak_if_radiative_eV": 1.39, "emission_width_at_300_K_eV": 0.22}}, "ground_state": {"method": "r²SCAN", "program": "our DFT code", "energy_above_hull_meV_per_atom": 5, "magnetic_order": "none"}, "notes_on_the_results": {"notes": ["Aligned by the mean electrostatic potential, HSE06's valence-band top lies 0.67 eV below r²SCAN's, and its conduction-band bottom 0.18 eV above r²SCAN's, whose gap is 1.08 eV with the supercell's settings. Unless it is said below, a deep level stays put while those edges move, so its depth changes by that edge's shift.", "At the level (0/−1) the hole is localised on a pair of Cu that were 3.19 Å apart. Its energy is taken from the orbital that it empties, in the distorted cell with that orbital filled, since r²SCAN would spread it out, and moves with the valence-band top from r²SCAN to HSE06. It isn't known whether the defect can turn positive, since no starting structure put a second hole into the first one's distortion.", "At a charge of −1, it has 2 Ga at 1.90 Å and 2 Cu at 1.99 Å, where S had 2 Cu at 2.29 Å and 2 Ga at 2.30 Å. At a charge of 0 the defect has the localised hole. It is shared by two Cu, which close from 3.19 to 2.93 Å and hold 34% of its orbital each.", "These energies put the crystal 5 meV per atom above its competing phases of other formulas, which is within the functional's error, so it is taken as level with them, which narrows the chemical potentials' range or fixes them.", "At a charge of 0 the defect can capture an electron from the conduction-band bottom, which frees 1.55 eV. The atoms then move, by 2.5 amu^½ Å in mass-weighted distance, and give 0.16 eV to phonons, so the emission peaks at 1.39 eV. Of that relaxation, 0.06 eV is the correction for the cell's size, mostly for the ions' polarisation beyond it. The motion and its forces are only those within the cell. By the forces that set off that motion, the phonons' mean energy is 30 meV, and so the Huang–Rhys factor is 5.2. That makes the band 0.16 eV wide at half its height in the cold, and 0.22 eV at 300 K. The two states' parabolas cross 3.1 eV up, which is the classical barrier to capture without light. Any error in HSE06's gap passes into these energies. Stiff modes rule the phonons' mean energy, so the Huang–Rhys factor is a lower bound. In our tests in GaN, this method's emission peaks were 0.15 to 0.9 eV too low."]}, "run_times": {"this_property": ["Our DFT code, r²SCAN single point (8 atoms, 60 k-points): 6 s on 4 vCPUs (AMD EPYC).", "Our DFT code, HSE06 single point (8 atoms, 5×5×5 k-mesh): 72 s on 16 vCPUs (AMD EPYC).", "Our DFT code, r²SCAN single point with band energies (8 atoms, 128 k-points, bands at 4 k-points): 9 s on 4 vCPUs (AMD EPYC).", "Our DFT code, r²SCAN DFPT Γ-point phonons, permittivity and Born charges with their ground state (8 atoms, 128 k-points, 432-point k-mesh for the density and further k-points of its own for the field's response): 2.0 min on 16 vCPUs (AMD EPYC).", "pydefect, finite-size charge corrections, 14 runs: 2 to 3 s each on 4 vCPUs (AMD EPYC), summing to 31 s.", "Its runs, timed or not, include those on the perfect crystal, and any on an element, but not those behind its hull of competing phases."]}}